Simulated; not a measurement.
{"formula": "HfAs2O7", "space_group": "P2_1/c", "property": "point defect", "of": {"defect": "Hf on As's site", "site": ["As", "4e", 0.2828, 0.6865, 0.5653]}, "method": {"name": "HSE06 supercell at one k-point, with the atoms held where r²SCAN left them after a search in PBEsol, and corrected for its size", "program": "VASP 6.6.1, with our DFT code for the band gap and the permittivities, and pydefect 0.10.1 for the correction", "known_error": "This sort of defect wasn't checked systematically, but donors' levels deeper than 0.1 eV were 0.3 eV from measured ones on average, and anion vacancies' 0.5 eV; it binds localised holes less deeply than our study in r²SCAN, by up to 2 eV in the widest gaps."}, "notes": ["VASP then ran HSE06 on six of the defect's structures and on the perfect cell, with the atoms held. Those are the states that were stable in r²SCAN or might become so, with any other spin that lay lowest in PBEsol but that neither of the two could hold, and the hybrid hasn't tested any other charge. The valence-band top is the perfect cell's highest level, moved by r²SCAN's step from its k-point to the true top, and the gap of 6.2 eV is HSE06's by our DFT code. These values leave out spin–orbit coupling, which hardly changes the ground state's gap.", "Where Hf has a partly filled d or f shell, its levels are less sure, since its structures and spins come from semilocal functionals, and a hybrid too can misplace such a shell.", "Only the nearest neighbours are listed, so longer bonds may be left out.", "The remaining notes are on the crystal's structure and ground state.", "The gap in r²SCAN is typically 20 to 30% too narrow, by our tests."], "caution": "Some of these results are doubtful; see the notes after them.", "structure": {"cell": {"a": 5.423, "b": 13.27, "c": 10.186, "beta": 121.48}, "sites": [["Hf", "4e", 0.1314, 0.1531, 0.345], ["As", "4e", 0.2828, 0.6865, 0.5653], ["As", "4e", 0.3901, 0.0204, 0.69], ["O", "4e", 0.0191, 0.6768, 0.3828], ["O", "4e", 0.1395, 0.5282, 0.2186], ["O", "4e", 0.1822, 0.7457, 0.1666], ["O", "4e", 0.2676, 0.1197, 0.5729], ["O", "4e", 0.3294, 0.5623, 0.6314], ["O", "4e", 0.4036, 0.2233, 0.9112], ["O", "4e", 0.4621, 0.0665, 0.3649]], "relaxed_in": "r²SCAN", "starting_structure": "a guess, made by putting other elements into another crystal's structure, and relaxing or resizing it with learned potentials"}, "values": {"host_band_gap_eV": 6.24, "stable_charges": null, "transition_levels": [{"charges": "+2/-1", "above_valence_band_eV": null, "below_conduction_band_eV": null}]}, "ground_state": {"method": "r²SCAN", "program": "our DFT code", "energy_above_hull_meV_per_atom": 0, "magnetic_order": "none"}, "notes_on_the_results": {"notes": ["Charges from +3 to −1 were calculated, in a supercell of 80 atoms whose images lie 10.2 Å apart. There, at one mean-value k-point, away from Γ, VASP relaxed 25 defect structures with PBEsol, and then, with r²SCAN, the best at each charge that the defect held. A relaxation stops, often at its first step in the second functional, once it is predicted to gain under 4 meV more in the first or 8 meV in the second, and that gain is counted. One that runs out of steps may have up to 50 meV left. The size correction (after Kumagai and Oba) uses a static permittivity of 8.0 to 8.5 by axis. Of two sites it is on the one that is lowest at a charge of −1, by 0.03 eV in PBEsol. Its other charges were started only there, and on another site its levels may differ.", "The study in r²SCAN has these doubts. The closed shell at a charge of +1 came out unstable beside a stable open one, from whose structure it wasn't started. So a lower form or spin of it may have been missed, and its energy and levels aren't settled. By this method a hole also traps itself in the perfect crystal, by 0.97 eV, so no more than the rest of its depth binds it to the defect. The hybrid ran only on its structures, so a level beside a charge of +1 isn't settled here either.", "As the Fermi level rises through the gap, the defect's charge seems to go from +2 to −1. (+2/−1) isn't settled, and came out 1.51 eV above the valence-band top and 4.73 eV below the conduction-band bottom. It takes more than one electron at once (negative U), and there the charge +1 lies 0.16 eV higher and 0 lies 0.20 eV higher.", "Counting from the valence-band top, the study from r²SCAN's energies, in the same gap, has (+2/0) unsettled at 1.28 eV; (0/−1) at 1.79 eV. That study's energy at a charge of 0 isn't plain r²SCAN's, whose self-interaction tends to spread a carrier. The trapped hole's energy is taken from its orbital, as calculated in the same structure without that carrier. Not all of that study's levels are settled.", "At a charge of −1, it has 4 O at 1.91 to 2.01 Å, where As had 4 O at 1.66 to 1.75 Å. At a charge of +2, with one unpaired electron and 94% of the atoms' spin on two O, it has 6 O at 1.89 to 2.29 Å, where As had 4 O at 1.66 to 1.75 Å, and lies 1.8 Å off the site, and one O atom has moved 1.6 Å off its site, and two O have formed a bond of 1.36 Å.", "At a charge of +2, HSE06 leaves a force of 1.6 eV/Å, net of any in the perfect cell, on an atom, so that state might gain up to some tenths of an eV by relaxing. With self-interaction taken out, the study in r²SCAN traps a hole 1.79 eV from the valence-band top, at a charge of 0. Methods can differ by half an eV or more on such a carrier, even on one structure.", "HSE06 often makes so wide a gap too narrow, by a few tenths of an eV or, in the widest, by over 2 eV, so levels may lie further from one edge or both than is given, and one just inside the true gap may be missed."]}, "run_times": {"this_property": ["Our DFT code, r²SCAN single point (40 atoms, 24 k-points): 13 s on 16 vCPUs (AMD EPYC).", "Our DFT code, HSE06 single point (40 atoms, 12 k-points): 2.5 min on 32 vCPUs (AMD EPYC).", "Our DFT code, r²SCAN single point with band energies (40 atoms, 40 k-points, bands at 4 k-points): 18 s on 16 vCPUs (AMD EPYC).", "Our DFT code, r²SCAN DFPT Γ-point phonons, permittivity and Born charges with their ground state (40 atoms, 24 k-points, further k-points of its own for the field's response): 3.9 min on 16 vCPUs (AMD EPYC).", "pydefect, finite-size charge corrections, 37 runs: 1 to 4 s each on 4 vCPUs, summing to 78 s.", "Its runs, timed or not, include those on the perfect crystal, and the semilocal search for the defect's structures."]}}